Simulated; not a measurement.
{"formula": "Sc3CoNi", "space_group": "Pmmn", "property": "orbital make-up of the electronic states", "method": {"name": "r²SCAN, with Löwdin's projections of the states", "program": "our DFT code", "known_error": "In our tests on 61 crystals, our DFT code and VASP agreed within 0.05 eV on a centre and 1 point on a share nine times in ten, but another choice of orbitals often changes a share by 10 to 60% of itself, and typically moves a centre by 0.1 eV, or by 0.3 for an early metal's d and 0.7 for a metal's p."}, "notes": ["Our DFT code projects the states on free atoms' orbitals, made orthogonal by Löwdin's method, and our own script averages over energy, so counts and shares are approximate.", "A shell's centre is the mean energy of the middle 80% of its filled states, over all its element's atoms, and its marks are the means around their 10% and 90% points. Its count includes its share of the bonds, so a formally empty shell has one too.", "Energies are from the Fermi level, and states are counted down to −12 eV, or −17 for Sc 3d. A shell may have gaps between its marks, so its centre is a mean and needn't be a level. Weight in a distant band can pull a mark far out, and the centre too.", "Densities of states are of both spins, and are converged to about 5%, except beside narrow peaks and in dips. Those at the Fermi level are averaged over about 0.1 eV, so beside a steep edge they take in its tail.", "The rest of the states lies in shells that aren't named, such as most elements' outer s, or in no orbital, as between the atoms. Most metals' empty p shells aren't projected on, so their neighbours' counts and shares take in part of that weight.", "The d shell of Sc is wide enough to take in part of the neighbours' states, so its weight in the filled states and at the Fermi level can be too high.", "The remaining notes are on the crystal's structure and ground state.", "r²SCAN puts the magnetic metals Cr, Fe and Co too low in energy beside many of their compounds, so one that has been made can seem unstable, most of all where that element is among its competing phases.", "r²SCAN can give a metal moments that are too large, or that the real one lacks, and can choose the wrong order."], "caution": "The crystal's structure or ground state is in some doubt; see the notes after the results.", "values": {"filled_shells": {"Sc 3d": {"electrons_per_atom": 1.9, "centre_eV": -1.73, "lower_mark_eV": -3.3, "upper_mark_eV": -0.4}, "Co 3d": {"electrons_per_atom": 7.9, "centre_eV": -1.86, "lower_mark_eV": -2.9, "upper_mark_eV": -0.9}, "Ni 3d": {"electrons_per_atom": 8.8, "centre_eV": -2.29, "lower_mark_eV": -3.0, "upper_mark_eV": -1.3}}, "states_at_the_fermi_level_per_eV_per_atom": 0.29, "mean_states_per_eV_per_atom_in_ranges_from_the_fermi_level": {"−1.5 to 0 eV": 0.98, "−0.3 to 0 eV": 0.45, "0 to 0.3 eV": 0.84, "0 to 1.5 eV": 1.25}, "shares_at_the_fermi_level_percent": {"Sc 3d": 58, "Co 3d": 11, "Ni 3d": 10, "the rest": 20}, "states_at_the_fermi_level_per_eV_per_atom_of_its_element": {"Sc 3d": 0.28, "Co 3d": 0.17, "Ni 3d": 0.15}}, "structure": {"origin_choice": 2, "cell": {"a": 4.19, "b": 7.733, "c": 5.455}, "sites": [["Sc", "2a", 0.25, 0.25, 0.2534], ["Sc", "4e", 0.25, 0.0459, 0.7447], ["Co", "2b", 0.25, 0.75, 0.4562], ["Ni", "2b", 0.25, 0.75, 0.0327]], "relaxed_in": "r²SCAN", "starting_structure": "a calculated one from the Alexandria database"}, "ground_state": {"method": "r²SCAN", "program": "our DFT code", "energy_above_hull_meV_per_atom": 92, "magnetic_order": "antiferromagnetic"}, "notes_on_the_results": {"notes": ["Within 1.5 eV of the Fermi level the density of states, per eV and atom and averaged over about 0.1 eV, is highest (1.74) at +1.20 eV. Within 1.5 eV of the Fermi level it is lowest (0.29) at −0.05 eV.", "The remaining notes are on the crystal's structure and ground state.", "In its magnetic order, a distortion strains the crystal by up to 0.6% and shifts atoms by up to 0.01 Å, which is averaged out in the structure that is given."]}, "run_times": {"this_property": ["Our DFT code, r²SCAN single point with density of states, 2 runs (20 atoms, 180 k-points, 900-point k-mesh for the density of states, spin-polarised): 3.3 to 3.7 min each on 16 vCPUs (AMD EPYC)."]}}